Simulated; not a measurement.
{"fragment": "N2", "formula": "N2", "covered_by": "(EtCp)*, 3 in the cell, or 1.9 a nm²", "abbreviations": {"EtCp": "ethylcyclopentadienyl, C7H9"}, "face": "Ir(111)", "about": "Part of a network of reactions for the thermal atomic layer deposition of Ir on itself. The slab was cut from the crystal at rev-vdW-DF2's lattice (a = 3.859 Å), and is 11.1 Å thick, with its lowest 67% of atoms held. In rev-vdW-DF2's tests of this slab with Cl, CO and an adatom, a finer k-mesh than the energies' moved an energy of adsorption by up to 0.02 eV (1.0%), a wider cell (where the site was the same) by 0.05 eV (2.3%), and more held layers by 0.06 eV (2.9%), where the percentages are of those energies' mean size.", "method": "Plane-wave PAW DFT in our DFT code. rev-vdW-DF2 made the structures and vibrations, from starts that learned potentials proposed, and r²SCAN+rVV10, optB88-vdW and RPBE are single points on those structures. optB88-vdW is close kin to rev-vdW-DF2, so their agreement shows little. RPBE has no dispersion, so it binds large fragments too weakly, to the slab and to each other. A star marks what is adsorbed. Energies are electronic, with no zero-point energy unless they say so. PET-MAD ran with D3 dispersion. The slab is Ir150, with its lowest 100 atoms held, in a cell of 1.61 nm² by 30 Å, with a dipole correction. Its k-mesh is 2×2 shifted for structures and 3×3 shifted for energies, which are extrapolated from a Gaussian smearing of 0.2 eV. Each energy had a search for lower electronic states. rev-vdW-DF2's also tested for a magnet, and the other methods have spin only where it found one. In a bond or a structure the slab's atoms are marked (s) and the layer's (l), and z is from the slab's highest atom under the layer alone. Atoms count as bonded within 1.22 times the sum of their covalent radii plus 0.1 Å, and hollows of different stacking aren't told apart. Wavenumbers are with the slab held still, so by the reduced mass the stretch of a bond to one of its atoms is too low, by up to about half where that atom is much the lighter. The layer is held still too, so the stretch of a heavy atom's bond to one of its light atoms can be several times too low. The layer's copies are spectators, and whatever the equation names is added to them. Every structure has that same count, which stay whole on the slab but are arranged anew, and its energy is taken against the layer alone, as its own search arranged it, which needn't be the lowest way. What is added can squeeze the spectators into the rest of a small cell, which can cost more than on a wide face at this coverage. Only a metal atom that is added, bare or in a complex, may bond to spectators, and not if one of its ligands is their like. Any other bond to one counts as another species, and so as another step. Whether such a layer would form, or last at a process's temperature, isn't tested here.", "the_layer_alone_in_rev-vdW-DF2": {"copies_by_their_bonds": {"C to 1 Ir (×5)": 3}}, "known_errors": ["Against 9 binding energies of H, O and small molecules on Ru, Rh and Ir, derived from measurements, the mean absolute error was 0.33 eV (29% of the mean size) in rev-vdW-DF2, 0.49 (43%) in r²SCAN+rVV10, 0.33 (29%) in optB88-vdW and 0.29 (25%) in RPBE. In rev-vdW-DF2, all of them were too strong. RPBE's error is mostly that of NH₃ and two alkanes, which it binds too weakly or not at all. In rev-vdW-DF2, 7 differences between them of over 0.2 eV (0.61 on average) were 25% off, and 100% had the right sign. So rev-vdW-DF2 missed our pass mark (0.2 eV and 25%, with differences under 50% off and 85% right in sign). Trends between faces are barely tested. No measured case had a halogen, a precursor or a large ligand, or was on Mo or a compound.", "That check is of clean faces. Among spectators only two values were checked, water's binding among O on Ru and CO's barrier to burning among O on Rh (with 0.44 of a layer, against the measured 0.5), and the mean absolute error was 0.18 eV (20% of the mean size) in rev-vdW-DF2, 0.33 (37%) in r²SCAN+rVV10, 0.18 (21%) in optB88-vdW and 0.27 (30%) in RPBE. These are too few for a pass.", "A lower arrangement may exist. A fragment that is no step's reactant has seldom had such a start.", "Of 161 random states and tops on covered faces, a search twice as long from another seed found one lower by over 0.1 eV for 29 (18%), by 1.12 eV at most, and only a higher one for 25. It found one for 1 of the 2 that had none.", "In 14 random cases with no spin in the narrower cells, VASP's r²SCAN+rVV10 gave the saddles' heights over their two ends within 0.008 eV of this program's on average (1.0% of their mean size), and 0.04 eV at worst."], "search": "The learned potential PET-MAD relaxed 73 starts, and then 32 changes to the lowest. Another learned potential relaxed the lowest again. DFT relaxed 4 of the proposed structures.", "reaction": "N2(g) → N2*", "its_energy_eV": {"covered": {"rev-vdW-DF2": -0.51, "r²SCAN+rVV10": -0.65, "optB88-vdW": -0.51, "RPBE": 0.23, "range": "0.88 eV, 185% of their mean size (0.14 eV without RPBE)", "signs": "differ, but only by RPBE's"}, "clean": {"rev-vdW-DF2": -0.62, "r²SCAN+rVV10": -0.77, "optB88-vdW": -0.6, "RPBE": -0.18}}, "rise_from_the_clean_face_eV": {"rev-vdW-DF2": 0.12, "r²SCAN+rVV10": 0.12, "optB88-vdW": 0.09, "RPBE": 0.4, "range": "0.31 eV, 170% of their mean size (0.03 eV without RPBE)", "signs": "agree"}, "in_rev-vdW-DF2": {"bonded": "N to 1 Ir", "bonded_on_the_clean_face": "N to 1 Ir", "bonds_to_the_slab_Å": {"N2–Ir(s)": [1.9]}, "own_bonds_Å": {"N1–N2": 1.13}, "bader_charge_e": -0.28, "bader_charges_e": {"N1": -0.01, "N2": -0.27}, "work_function_eV": {"the_layer_alone": 3.85, "with_it": 3.96}, "wavenumbers_cm-1": "92 99 395 401 408 2084", "to_the_nearest_spectators_Å": ["N2–H(l) 2.54", "N1–H(l) 2.85", "N1–H(l) 3.30"], "structure_Å": "N1 0.00 0.00 2.96; N2 0.05 0.10 1.83; Ir(s) 0.14 0.22 -0.06; H(l) 2.11 1.52 2.30; H(l) -1.83 2.05 3.71; H(l) -2.49 -2.09 2.35"}, "notes": ["Some of the clean face's values are from a cell of another width."], "run_times": ["a search for a fragment's layers with the learned potential PET-MAD (262 atoms): 4,219 s on 16 vCPUs (AMD EPYC).", "anneals by molecular dynamics, and relaxations with a learned potential, and not DFT (198 atoms): 129 s on one shared H100.", "relaxations with a learned potential, and not DFT, 2 runs (198 to 200 atoms): 2 s each on one shared H100.", "rev-vdW-DF2 relaxation of a slab in our DFT code, 9 runs (198 to 200 atoms): 288 to 1,414 s each on 16 vCPUs (AMD EPYC, Intel Xeon).", "a run of our DFT code that needed more memory, 3 runs (198 to 200 atoms): 354 to 998 s each on 16 vCPUs (AMD EPYC, Intel Xeon).", "rev-vdW-DF2 single point on a slab in our DFT code, with a search for lower electronic states, 3 runs (198 to 200 atoms): 732 to 1,034 s each on 32 vCPUs (AMD EPYC).", "a search for a fragment's poses with the learned potential PET-MAD (152 atoms): 238 s on 16 vCPUs (Intel Xeon).", "a search for a fragment's poses among spectators with the learned potential PET-MAD (200 atoms): 638 s on 16 vCPUs (AMD EPYC).", "r²SCAN+rVV10 single point on a slab in our DFT code, with a search for lower electronic states, 2 runs (198 to 200 atoms): 1,107 to 1,433 s each on 16 vCPUs (AMD EPYC, Intel Xeon).", "optB88-vdW single point on a slab in our DFT code, with a search for lower electronic states, 2 runs (198 to 200 atoms): 229 to 340 s each on 16 vCPUs (AMD EPYC, Intel Xeon).", "RPBE single point on a slab in our DFT code, with a search for lower electronic states, 2 runs (198 to 200 atoms): 257 to 311 s each on 16 vCPUs (AMD EPYC, Intel Xeon).", "rev-vdW-DF2 single point on a slab in our DFT code, with a search for lower electronic states (198 atoms): 130 s on 16 vCPUs (AMD EPYC).", "rev-vdW-DF2 force constants of an adsorbate by finite differences in our DFT code (200 atoms): 657 s on 16 vCPUs (AMD EPYC)."]}